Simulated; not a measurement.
{"formula": "AgMg2AlTe4", "space_group": "I-42m", "property": "refractive index and optical absorption", "method": {"name": "r²SCAN+rVV10 by independent particles, moved to HSE06's gap, without excitons, local fields, phonons or spin–orbit coupling", "program": "dft", "known_error": "In our tests on 54 crystals with direct gaps over 1.2 eV, it missed the refractive index measured below the gap by 3% on average, while Abbe numbers were about a quarter too high, and absorption near the edge was often only half the measured."}, "notes": ["If p, d or f levels of Te form a band edge, spin–orbit coupling mixes them, which can shrink the spread between polarisations.", "The onsets share the error of HSE06's gap. In our tests on 80 compounds of Cu or Ag, HSE06 missed the measured gap by 0.35 eV on average, and was usually too narrow.", "The remaining notes are on the crystal's structure and ground state.", "r²SCAN+rVV10 puts Cu's and Ag's filled d levels too high, so such a compound's gap is typically 0.6 to 1.1 eV too narrow, and can close.", "With spin–orbit coupling a gap in r²SCAN+rVV10 is usually too narrow, so it needn't be nearer the real one than the gap without."], "caution": "Some of these results are doubtful; see the notes after them.", "structure": {"cell": {"a": 6.401, "c": 12.419}, "sites": [["Ag", "2a", 0, 0, 0], ["Mg", "4d", 0, 0.5, 0.25], ["Al", "2b", 0, 0, 0.5], ["Te", "8i", 0.2379, 0.2379, 0.3795]], "relaxed_in": "r²SCAN+rVV10", "starting_structure": "a calculated one from the Alexandria database"}, "values": {"refractive_index_at_long_wavelengths": 2.47, "electronic_permittivity": 6.1, "refractive_index_at_589_nm": 2.67, "refractive_index_at_589_nm_by_polarisation": {"across c": 2.69, "along c": 2.64}, "birefringence_at_long_wavelengths": 0.035, "birefringence_at_589_nm": 0.047, "abbe_number": null, "onset_of_direct_absorption_at_1_per_μm_eV": 2.79, "onset_above_band_gap_eV": 0.11, "onset_of_direct_absorption_at_10_per_μm_eV": 3.4, "direct_absorption_at_589_nm_per_μm": 0, "efficiency_of_an_ideal_solar_cell_0.5_μm_thick_by_direct_absorption_percent": 7.4}, "ground_state": {"method": "r²SCAN+rVV10", "program": "dft", "energy_above_hull_meV_per_atom": 6, "magnetic_order": "none"}, "notes_on_the_results": {"notes": ["Every transition is moved up by 0.37 eV, which makes the least direct gap 2.68 eV, as in HSE06. That is also its band gap.", "The transition across r²SCAN+rVV10's least direct gap, at Γ, is allowed: its Kane energy 2|p|²/m is 3.4 eV, as a mean over polarisations (0.00 across c and 10 along c). Another strong transition lies only 0.11 eV higher, and isn't counted.", "Some polarisation reaches 1 per μm at 2.71 eV, and at 2.81 eV all of them do, a spread of 0.11 eV. By axis, it is first reached at 2.81 eV across c and 2.71 eV along c.", "Up to 10 eV, the mean ε₂, smoothed, has peaks of 5.5 at 3.7 eV and 12 at 5.3 eV.", "The mean index rises by 0.1939 from 656 to 486 nm, for an Abbe number of 8.6, which doesn't count, since the crystal absorbs at or near those wavelengths.", "Sunlight (AM1.5G) offers 4.2 mA/cm² above the band gap of 2.68 eV, of which a film 500 nm thick on a mirror, with no reflection at its front, absorbs 3.4. With only the radiative loss of a perfect absorber with that gap, a film's efficiency would be 7.4%.", "Spin–orbit coupling, which is left out, narrows the least direct gap by 0.23 eV, and may move the onsets by as much."]}, "run_times": {"this_property": ["HSE06 single point with band energies (8 atoms, 75 k-points, bands at 3 k-points): 54 s on 16 vCPUs (AMD EPYC).", "r²SCAN+rVV10 single point with independent-particle optics, 2 runs (8 atoms, 75 k-points): 22 s (1 k-point for the optics, 17 empty bands) and 81 s (45 empty bands) on 4 vCPUs (AMD EPYC).", "Together these used 21 vCPU-minutes."]}}